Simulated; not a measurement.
{"formula": "Li3AmBr6", "space_group": "C2", "property": "band gap", "method": {"name": "HSE06, without phonons or spin–orbit coupling", "program": "our DFT code", "known_error": "We have no test on such magnets, and in our tests on four magnetic dioxides of actinides HSE06 missed the measured gap by 0.3 eV on average."}, "notes": ["The least direct gap is taken within one spin.", "With americium this gap may depend on the code: in our one test, of its diiodide, VASP's was 0.4 eV narrower than our DFT code's.", "HSE06's band edges were sought on its k-mesh, at points where the ground state's bands lie at or near their edges, and where its own levels pointed to a narrower gap. So a place that symmetry doesn't fix is usually taken from those bands, and is only rough.", "Spin–orbit coupling, which is left out, splits a partly filled f shell, and may change this gap markedly.", "Coordinates of k are in the reciprocal axes of the conventional cell.", "The remaining notes are on the crystal's structure and ground state.", "Nearly all the compounds of Am from which the hull is built are copies of like elements' compounds, so a missing competing phase is likelier than usual.", "A partly filled 5f shell has several states in r²SCAN, and a calculation can end in one that is up to 0.1 eV per atom above the lowest, with another gap and another ranking of the magnetic orders. In our tests against measurement, r²SCAN bound trivalent americium too weakly, by about 0.8 eV for each Am atom, and tetravalent by 0.4. So it can make americium divalent where it really isn't.", "The ground state's moments on americium are the spins alone, without the orbital moments that spin–orbit coupling brings. In trivalent americium, the usual kind, the orbital moment cancels the spin, so americium may really have no moment.", "r²SCAN puts the filled 5f levels of americium too high and the empty ones too low, so the real gap may be much wider than r²SCAN's, as it was by 1.5 to 2 eV in our tests of three dioxides.", "r²SCAN+rVV10 can choose the wrong magnetic order, or give one to a crystal that really has none."], "caution": "The crystal's structure or ground state is in some doubt; see the notes after the results.", "values": {"band_gap_eV": 2.43, "gap_type": "indirect", "valence_top_at": "Γ", "conduction_bottom_at": "near k = (0.33, 1, 0)", "least_direct_gap_eV": 2.54, "least_direct_gap_at": "Γ", "band_gap_with_spin_orbit_eV": null}, "structure": {"cell": {"a": 6.919, "b": 12.053, "c": 6.721, "beta": 110.51}, "sites": [["Li", "2a", 0, 0, 0], ["Li", "2a", 0, 0.3394, 0], ["Li", "2b", 0, 0.5037, 0.5], ["Am", "2a", 0, 0.6696, 0], ["Br", "4c", 0.2451, 0.4953, 0.2537], ["Br", "4c", 0.2386, 0.1607, 0.2475], ["Br", "4c", 0.2411, 0.3436, 0.7602]], "relaxed_in": "r²SCAN+rVV10", "starting_structure": "a guess, made by putting other elements into another crystal's structure, with its cell estimated from like compounds, by learned potentials and a fit to DFT's volumes"}, "ground_state": {"method": "r²SCAN+rVV10", "program": "our DFT code", "energy_above_hull_meV_per_atom": 27, "band_gap_eV": 0.49, "band_gap_with_spin_orbit_eV": 0.39, "magnetic_order": "ferromagnetic", "kind_of_order_is_decided_in_this_method": false}, "notes_on_the_results": {"notes": ["Both edges belong to the majority spin.", "HSE06 with spin–orbit coupling isn't set up here for magnets. The change that the coupling makes in r²SCAN+rVV10 would leave a gap of 2.33 eV, but what it does to this partly filled shell there needn't hold in HSE06.", "The remaining notes are on the crystal's structure and ground state.", "The magnetic order is undecided, since the lowest states are too close to rank with confidence.", "The gap depends on the order: in r²SCAN+rVV10 and on the same k-points, another state, with opposed spins and no net moment, has a gap that is 0.08 eV wider."]}, "run_times": {"this_property": ["Our DFT code, HSE06 single point with band energies, 2 runs (10 atoms, 3×3×3 k-mesh, bands at 6 k-points, spin-polarised): 3.8 to 3.9 min each on 16 vCPUs (Intel Xeon).", "Our DFT code, PBEsol+U single point, 2 runs (10 atoms, 12 k-points, spin-polarised): 11 to 19 s each on 4 vCPUs (Intel Xeon).", "Our DFT code, PBEsol+U search for the lowest filling of the orbitals (10 atoms, 12 k-points, spin-polarised, light settings): 35 s on 4 vCPUs (Intel Xeon).", "Together these used 2.1 vCPU-hours."]}}